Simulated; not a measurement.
{"formula": "EuYbSn", "space_group": "P6_3/mmc", "property": "Bader charges", "method": {"name": "r²SCAN, with Bader's analysis of the density", "program": "our DFT code", "known_error": "In our tests on over 100 crystals, our DFT code's and VASP's mean charges of an element differed by 0.01 e in the median, and by about 0.3 e at most, in perchlorates, where our DFT code's match a calculation with all the electrons."}, "notes": ["A Bader charge is not an oxidation state: in a salt it's usually smaller, and in an alloy it also counts how the atoms share the space.", "Our own script averages the atoms' charges, and gives any maximum of the density on a bond between two like atoms of a non-metal or metalloid to those atoms.", "Electrons between the atoms, as in an electride, count as an atom's unless the density has a maximum there.", "The values leave out spin–orbit coupling.", "The remaining notes are on the crystal's structure and ground state.", "r²SCAN puts Eu's filled 4f levels too high, which narrows the gap of a compound of divalent Eu or closes it, and its volume can be 5% too small. r²SCAN binds trivalent Yb too weakly, by about 0.6 eV for each Yb atom beyond its usual error, and divalent YbCl₂ by 0.4, in our tests against measurement. It also puts Yb's filled 4f levels too high, which narrows the gap of a compound of divalent Yb or closes it.", "r²SCAN can choose the wrong magnetic order in a metal."], "caution": "The crystal's structure or ground state is in some doubt; see the notes after the results.", "values": {"mean_charges_e": {"Eu": 1.01, "Yb": 1.17, "Sn": -2.18}, "mean_basin_volumes_Å3": {"Eu": 24.0, "Yb": 20.2, "Sn": 46.2}}, "structure": {"cell": {"a": 5.427, "c": 7.092}, "sites": [["Eu", "2a", 0, 0, 0], ["Yb", "2c", "1/3", "2/3", 0.25], ["Sn", "2d", "1/3", "2/3", 0.75]], "relaxed_in": "r²SCAN", "starting_structure": "a calculated one from the Alexandria database"}, "ground_state": {"method": "r²SCAN", "program": "our DFT code", "energy_above_hull_meV_per_atom": 0, "magnetic_order": "ferromagnetic"}, "notes_on_the_results": {"notes": ["The remaining notes are on the crystal's structure and ground state.", "Spin–orbit coupling takes the ground state's density of states at the Fermi level from 0.98 to 2.96 per eV per atom. So large a change may come from a sharp peak, and is then unreliable."]}, "run_times": {"this_property": ["Our DFT code, r²SCAN single point with Bader charges (6 atoms, 700 k-points, spin-polarised): 2.2 min on 4 vCPUs (Intel Xeon)."]}}